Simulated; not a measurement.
{"formula": "CdSnAs2", "space_group": "I-42d", "property": "Raman spectrum", "method": {"name": "harmonic modes at Γ, from force constants by displacements in r²SCAN+rVV10", "program": "The DFT code, with our own scripts for the modes and their symmetries", "known_error": "In our tests on 8 metals, half of 23 measured Raman lines were met within 2.1%, but three were 13 to 15% off."}, "notes": ["The lines' areas aren't calculated.", "The k-points can move a metal's low modes far: in our tests a denser mesh raised one by half in one metal, and made a large imaginary one real in another.", "The values leave out spin–orbit coupling."], "caution": "Some of these results are doubtful; see the notes after them.", "structure": {"cell": {"a": 6.115, "c": 11.967}, "sites": [["Cd", "4a", 0, 0, 0], ["Sn", "4b", 0, 0, 0.5], ["As", "8d", 0.2541, 0.25, 0.125]], "relaxed_in": "r²SCAN+rVV10", "starting_structure": "a calculated one from the Materials Project"}, "values": {"lines_allowed_by_symmetry": 13, "strongest_line_cm-1": null, "strongest_line_percent_of_area": null, "strongest_line_efficiency_1e-9_per_cm_per_sr": null, "total_efficiency_1e-9_per_cm_per_sr": null, "lines": [{"frequency_cm-1": 42, "symmetry": "E", "kinetic_energy_and_motion": "Cd 58%, As 30%"}, {"frequency_cm-1": 137, "symmetry": "E", "kinetic_energy_and_motion": "Cd 58%, Sn 36%; stretches Cd–As"}, {"frequency_cm-1": 162, "symmetry": "B1", "kinetic_energy_and_motion": "Sn 56%, Cd 37%"}, {"frequency_cm-1": 182, "symmetry": "A1", "kinetic_energy_and_motion": "As 100%"}, {"frequency_cm-1": 194, "symmetry": "E", "kinetic_energy_and_motion": "As 70%, Cd 30%; stretches Cd–As"}, {"frequency_cm-1": 196, "symmetry": "B2", "kinetic_energy_and_motion": "As 68%, Cd 27%; stretches Cd–As"}, {"frequency_cm-1": 218, "symmetry": "E", "kinetic_energy_and_motion": "As 60%, Sn 36%; stretches Sn–As"}, {"frequency_cm-1": 223, "symmetry": "B1", "kinetic_energy_and_motion": "As 72%, Sn 23%; stretches Sn–As and Cd–As"}, {"frequency_cm-1": 226, "symmetry": "E", "kinetic_energy_and_motion": "As 64%, Sn 36%; stretches Sn–As"}, {"frequency_cm-1": 231, "symmetry": "B2", "kinetic_energy_and_motion": "As 70%, Sn 30%; stretches Sn–As"}], "other_lines_cm-1": [59, 64, 75], "optical_modes_by_where_symmetry_allows_them": {"Raman": "A1 + 3B1", "Raman and infrared": "3B2 + 6E", "neither Raman nor infrared": "2A2"}}, "ground_state": {"method": "r²SCAN+rVV10", "program": "dft", "energy_above_hull_meV_per_atom": 0, "magnetic_order": "none"}, "notes_on_the_results": {"notes": ["Of the 13 lines, 10 are described in full.", "In r²SCAN+rVV10 the crystal has no gap, so any laser would be in resonance.", "A separate calculation of its harmonic spectrum, by frozen waves, found no imaginary mode at its own wavevectors.", "The remaining notes are on the crystal's structure and ground state.", "The ground state's bands, in r²SCAN+rVV10, touch or overlap only slightly, and that functional can close a real gap."]}, "run_times": {"this_property": ["r²SCAN+rVV10 finite-difference Γ-point phonons with their ground state (8 atoms, 432 k-points): 2.9 min on 16 vCPUs (AMD EPYC)."]}}